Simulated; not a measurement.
{"material": "amorphous B₄₄Si₂₅Ge₂₃P₈ oxide", "family": "silicate glasses and oxynitrides", "design": {"base": "B", "second": "Si", "second_percent": 25, "third": "P", "third_percent": 8, "fourth": "Ge", "fourth_percent": 23, "nitrogen": 0}, "nominal_atomic_percent": {"B": 15.6, "Ge": 8.16, "O": 64.54, "P": 2.84, "Si": 8.87}, "method": "One cell of this glass, which learned potentials quenched from the melt and DFT then relaxed. One cell's values scatter about the glass's. Springs kept the hot anions from pairing. So fast a quench leaves more disorder than a real glass has, and the composition may really crystallise or unmix. VASP then calculated the cells in r²SCAN+rVV10 at one k-point, without spin. A cell counts as relaxed if no force is over 0.15 eV/Å. A learned potential proposes how the ions follow a strain or a field, and directions in which it slides are pinned. That can leave one cell's modulus a fifth too high. The moduli are Voigt's averages, an upper bound. Neighbours are counted within 1.32 times the cation's usual distance to its three nearest anions, and their means are over the cations. The mean bond length averages each kind of bond's median. The formation energy is from the elements' crystals and molecules, whose runs had their own cutoff and k-meshes, with no correction. The electrons' responses are plain r²SCAN's. The spectrum is of independent electrons on a finer mesh, with the empty bands raised by HSE06's shift. Tauc's line is fitted where α is 30,000 to 200,000 per cm, and no gap is given where it ends well below the cells' lowest transitions. The index is at 633 nm, from ε∞ in a finite field, with that spectrum's dispersion.", "check_against_measurements": {"summary": "Against measurements on dense films and bulk glasses of oxides and oxynitrides, this method's mean error, and its root-mean-square error in a change, were: density 1% low and 5% (45 cases); Young's modulus 18% low and 21% (29 cases); index 1% high and 3% (34 cases); dielectric constant κ 3% low and 37% (76 cases); Tauc gap 13% low and 23% (31 cases, and 1 with no value). Over amorphous materials of all sorts, they were 1% high and 2% for 50 bond lengths, and 1% high and 13% for 53 coordination numbers. No formation energy or thermal conductivity was compared.", "properties": {"density": {"bar": "met", "least_change_taken_as_resolved": "12%"}, "Young's modulus": {"bar": "missed, with an error in a change of 21% (23% among films), against a bar of 11% and 64% for predicting no change", "least_change_taken_as_resolved": "26%"}, "refractive index": {"bar": "missed, with an error in a change of 4.1% among films, against a bar of 3.5% and 19% for predicting no change", "least_change_taken_as_resolved": "7%"}, "dielectric constant κ": {"bar": "missed, with an error in a change of 37% (45% among films), against a bar of 15% and 90% for predicting no change", "least_change_taken_as_resolved": "57%"}, "Tauc gap": {"bar": "missed, with an error in a change of 23%, against a bar of 9% and 39% for predicting no change", "least_change_taken_as_resolved": "26%"}, "mean bond length": {"bar": "missed, with an error in a change of 2.7% among films, against a bar of 2% and 22% for predicting no change", "least_change_taken_as_resolved": "4%"}, "mean coordination number": {"bar": "missed, with an error in a change of 13% (15% among films), against a bar of 10% and 69% for predicting no change", "least_change_taken_as_resolved": "17%"}}}, "atoms_in_the_cell": {"B": 15, "Ge": 8, "O": 62, "P": 3, "Si": 8}, "density_g_per_cm3": 2.498, "youngs_modulus_gpa": 37.959, "mean_coordination": 3.618, "mean_bond_length_angstrom": 1.552, "formation_energy_ev_per_atom": -2.403, "bulk_modulus_gpa": 22.042, "shear_modulus_gpa": 15.647, "failures": [], "structure_from_the_learned_potential": {"cubic_cell_side_angstrom": 11.095, "positions_angstrom": {"B": [[5.183, 10.101, 5.86], [6.275, 3.318, 7.855], [6.997, 6.359, 6.038], [2.269, 6.382, 7.908], [9.692, 6.857, 1.586], [8.626, 6.558, 8.057], [3.228, 10.417, 4.54], [3.92, 6.16, 1.702], [6.411, 0.467, 9.565], [7.339, 3.336, 3.442], [5.493, 7.848, 1.994], [10.509, 5.031, 2.582], [1.473, 4.321, 8.672], [5.492, 1.817, 2.467], [0.523, 2.749, 2.284]], "Ge": [[11.011, 2.966, 10.539], [2.809, 1.314, 2.556], [10.935, 7.853, 7.3], [9.235, 1.86, 4.841], [7.046, 1.06, 6.872], [7.433, 6.235, 3.253], [5.624, 10.347, 0.753], [4.397, 7.436, 6.097]], "O": [[4.495, 5.156, 0.96], [5.177, 1.118, 9.656], [7.073, 4.562, 2.87], [8.429, 7.03, 2.043], [10.504, 7.917, 1.304], [9.707, 0.793, 3.523], [4.296, 7.448, 1.436], [9.133, 9.441, 4.16], [10.47, 5.048, 6.145], [8.441, 0.733, 5.924], [5.26, 8.9, 6.515], [5.691, 0.499, 1.898], [9.326, 3.338, 10.302], [4.086, 3.478, 10.424], [3.212, 7.182, 7.354], [7.047, 3.803, 8.883], [2.594, 0.731, 0.883], [8.992, 5.609, 8.982], [6.185, 8.917, 1.566], [1.034, 4.185, 9.965], [1.554, 9.321, 0.732], [2.546, 5.138, 8.405], [0.019, 10.107, 2.689], [0.95, 6.758, 8.082], [8.474, 3.296, 4.256], [0.924, 3.601, 7.642], [9.35, 7.718, 7.981], [4.921, 3.177, 8.013], [1.426, 7.912, 3.021], [10.204, 5.554, 1.366], [4.085, 9.867, 0.003], [2.78, 1.9, 8.882], [9.385, 3.31, 7.729], [10.815, 7.554, 5.59], [11.087, 3.86, 2.868], [6.721, 10.642, 10.495], [5.924, 7.062, 3.034], [0.479, 9.445, 7.431], [0.354, 1.515, 9.528], [2.881, 3.243, 1.516], [2.504, 10.158, 5.723], [3.498, 7.584, 4.615], [4.572, 10.229, 4.647], [1.499, 5.867, 4.736], [5.392, 2.824, 1.299], [10.209, 5.872, 3.639], [2.994, 5.846, 2.633], [1.271, 1.964, 3.086], [2.635, 10.809, 3.408], [0.021, 10.734, 5.148], [7.84, 6.39, 4.97], [5.66, 0.127, 6.467], [5.628, 6.216, 5.925], [6.647, 2.209, 3.252], [10.681, 2.423, 5.667], [6.816, 2.801, 6.711], [0.162, 2.357, 1.013], [1.305, 0.649, 7.407], [2.019, 10.74, 9.662], [7.509, 6.346, 7.311], [4.291, 1.868, 3.264], [7.317, 0.748, 8.579]], "P": [[1.605, 0.907, 8.892], [4.174, 3.623, 0.886], [10.17, 10.425, 3.894]], "Si": [[2.591, 10.41, 0.146], [0.615, 8.785, 1.934], [2.372, 6.826, 3.755], [8.656, 4.02, 8.983], [10.658, 3.58, 6.775], [4.3, 2.399, 9.266], [11.007, 6.059, 5.022], [1.064, 10.475, 6.345]]}}, "structure_relaxed_by_dft": {"cubic_cell_side_angstrom": 11.092, "positions_angstrom": {"B": [[5.192, 10.099, 5.846], [6.255, 3.325, 7.841], [7.003, 6.364, 6.042], [2.286, 6.369, 7.92], [9.691, 6.845, 1.567], [8.627, 6.554, 8.071], [3.244, 10.418, 4.508], [3.937, 6.154, 1.707], [6.402, 0.475, 9.554], [7.341, 3.34, 3.44], [5.506, 7.855, 2.004], [10.497, 5.018, 2.586], [1.47, 4.316, 8.702], [5.488, 1.819, 2.484], [0.514, 2.732, 2.301]], "Ge": [[10.992, 2.952, 10.554], [2.809, 1.32, 2.54], [10.941, 7.844, 7.299], [9.25, 1.866, 4.835], [7.044, 1.072, 6.858], [7.444, 6.239, 3.261], [5.621, 10.35, 0.756], [4.4, 7.432, 6.102]], "O": [[4.5, 5.147, 0.956], [5.164, 1.121, 9.641], [7.05, 4.569, 2.887], [8.42, 7.007, 2.017], [10.504, 7.909, 1.297], [9.713, 0.793, 3.515], [4.32, 7.441, 1.43], [9.145, 9.434, 4.141], [10.453, 5.059, 6.161], [8.453, 0.745, 5.925], [5.266, 8.899, 6.506], [5.655, 0.5, 1.907], [9.306, 3.314, 10.303], [4.08, 3.463, 10.427], [3.234, 7.172, 7.372], [7.031, 3.79, 8.877], [2.593, 0.75, 0.857], [8.984, 5.594, 8.99], [6.196, 8.936, 1.591], [1.028, 4.169, 9.997], [1.547, 9.33, 0.719], [2.549, 5.13, 8.443], [0.03, 10.102, 2.69], [0.959, 6.741, 8.068], [8.495, 3.302, 4.233], [0.904, 3.612, 7.668], [9.364, 7.712, 7.996], [4.898, 3.188, 8.003], [1.428, 7.899, 3.004], [10.21, 5.539, 1.364], [4.085, 9.867, 0.004], [2.758, 1.913, 8.883], [9.365, 3.301, 7.722], [10.81, 7.559, 5.583], [11.081, 3.85, 2.881], [6.718, 10.652, 10.497], [5.932, 7.069, 3.049], [0.509, 9.432, 7.415], [0.35, 1.502, 9.538], [2.882, 3.248, 1.518], [2.512, 10.189, 5.699], [3.475, 7.586, 4.633], [4.584, 10.218, 4.625], [1.476, 5.855, 4.719], [5.387, 2.826, 1.307], [10.177, 5.857, 3.643], [3.022, 5.843, 2.65], [1.277, 1.954, 3.098], [2.655, 10.793, 3.361], [0.018, 10.738, 5.142], [7.853, 6.404, 4.972], [5.659, 0.137, 6.45], [5.631, 6.215, 5.907], [6.651, 2.206, 3.258], [10.693, 2.433, 5.664], [6.79, 2.809, 6.69], [0.145, 2.335, 1.032], [1.291, 0.653, 7.409], [2.033, 10.743, 9.643], [7.515, 6.349, 7.31], [4.283, 1.882, 3.278], [7.308, 0.758, 8.566]], "P": [[1.596, 0.911, 8.887], [4.173, 3.62, 0.88], [10.177, 10.424, 3.887]], "Si": [[2.588, 10.415, 0.134], [0.617, 8.782, 1.922], [2.365, 6.818, 3.759], [8.64, 4.007, 8.985], [10.649, 3.585, 6.783], [4.284, 2.4, 9.252], [10.984, 6.057, 5.023], [1.071, 10.479, 6.333]]}}, "run_times": ["melt and quench on the learned potential PET-MAD-S 1.6 (with VASP's single points, to correct its pressure), 6 runs (96 to 99 atoms): 6,973 to 16,459 s each on 4 vCPUs (AMD EPYC).", "r²SCAN+rVV10 relaxation in VASP, 6 runs (96 to 99 atoms): 536 to 3,771 s each on 16 vCPUs (AMD EPYC).", "r²SCAN response to a field in VASP, 4 runs (96 to 99 atoms): 1,047 to 2,375 s each on 16 vCPUs (AMD EPYC).", "r²SCAN response to a field in VASP (again, by damped steps, as the Born charges had missed their sum rule), 3 runs (96 to 99 atoms): 1,697 to 2,424 s each on 16 vCPUs (AMD EPYC).", "r²SCAN+rVV10 force constants in VASP, 4 runs (96 to 99 atoms): 1,103 to 1,396 s each on 16 vCPUs (AMD EPYC).", "r²SCAN+rVV10 elastic constants in VASP, 6 runs (96 to 99 atoms): 1,886 to 3,614 s each on 16 vCPUs (AMD EPYC, Intel Xeon).", "HSE06 levels in VASP, 4 runs (96 to 99 atoms): 181 to 223 s each on 16 vCPUs (AMD EPYC).", "r²SCAN optical spectrum in VASP, 4 runs (96 to 99 atoms): 541 to 810 s each on 16 vCPUs (AMD EPYC, Intel Xeon)."]}